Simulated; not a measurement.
{"formula": "LaMgAuSi2", "space_group": "I-4m2", "property": "plasma frequency and Fermi velocity", "method": {"name": "r²SCAN", "program": "The DFT code and BoltzTraP2 26.3.1", "known_error": "In our tests on 28 metals, its plasma frequencies missed the measured ones by 13% in the median and were mostly too high, most of all in the magnets Fe and FeSn, at 1.7 and 2.6 times the measured."}, "notes": ["BoltzTraP2 interpolated the bands from 9633 irreducible k-points. The sums over the Fermi surface are at 300 K, without spin–orbit coupling. The plasma frequency is Drude's, unscreened. All electrons are taken to have one mean free path λ, which isn't calculated. Correlations that make electrons heavier are left out."], "structure": {"cell": {"a": 4.304, "c": 10.774}, "sites": [["La", "2a", 0, 0, 0], ["Mg", "2c", 0, 0.5, 0.25], ["Au", "2d", 0, 0.5, 0.75], ["Si", "4e", 0, 0, 0.3908]], "relaxed_in": "r²SCAN", "starting_structure": "a calculated one from the Open Quantum Materials Database"}, "values": {"plasma_frequency_eV": 2.97, "rms_fermi_velocity_1e5_m_per_s": 5.14, "resistivity_times_mean_free_path_1e-16_ohm_m2": 31.7, "lowest_plasma_frequency_eV": 2.8, "highest_plasma_frequency_eV": 3.05, "resistivity_times_mean_free_path_along_best_axis_1e-16_ohm_m2": 31.0, "resistivity_times_mean_free_path_along_worst_axis_1e-16_ohm_m2": 32.1}, "ground_state": {"method": "r²SCAN", "program": "dft", "energy_above_hull_meV_per_atom": 35, "magnetic_order": "none"}, "notes_on_the_results": {"notes": ["The plasma frequency is 3.05 eV in the ab plane and 2.80 along c, with a root mean square of 2.97. On their own k-mesh, these sums have 0.25 states per eV and atom at the Fermi level.", "The resistivity times λ is 32.1 × 10⁻¹⁶ Ω m² in the ab plane and 31.0 along c, with a harmonic mean of 31.7."]}, "run_times": {"this_property": ["r²SCAN single point with band energies, 7 runs (5 atoms, 512 k-points): from 9 s (bands at 89 k-points) to 39 s (bands at 320 k-points) on 4 vCPUs, summing to 3.3 min.", "r²SCAN single point with band energies, 8 runs (5 atoms, 512 k-points): from 13 s (bands at 444 k-points) to 31 s (bands at 2,408 k-points) on 16 vCPUs (AMD EPYC), summing to 2.7 min.", "BoltzTraP2, band interpolation and Boltzmann transport, 4 runs (5 atoms, 2 bands): from 6 s (180 irreducible k-points) to 16 s (1,224 irreducible k-points) on 4 vCPUs (AMD EPYC), summing to 37 s.", "BoltzTraP2, band interpolation and Boltzmann transport, 2 runs (5 atoms, 2 bands): 54 s (3,434 irreducible k-points) and 10 min (9,633 irreducible k-points) on 32 vCPUs (AMD EPYC).", "Together these used 7.1 vCPU-hours."]}}